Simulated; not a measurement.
{"formula": "BAs", "crystal": "BAs", "space_group": "F-43m", "property": "how much a point defect lowers the lattice thermal conductivity", "of": {"defect": "W between the atoms", "charge": 0, "unpaired_electrons": 0, "masses_amu": {"W": 183.8}, "1e20_per_cm3_as_percent_of_the_atoms": 0.14}, "series": ["Defects between the atoms in BAs, at a charge of 0, as scatterers of heat", "W between the atoms in BAs, at each charge, as a scatterer of heat", "W between the atoms in different crystals, at a charge of 0, as a scatterer of heat"], "method": {"programs": "VASP 6.6.1 for the forces, phono3py 4.13 for three-phonon scattering and the Boltzmann equation, FourPhonon 1.3 for four-phonon scattering, and our own scripts for the sum over the three lowest branches, isotope scattering (by Tamura's formula), relaxations, force constants and T-matrix", "steps": ["The defect's spin and starting structure were taken from a separate search of ours in VASP, among several structures. By that search's energies in r²SCAN, set against HSE06's band edges, this is its stable charge for Fermi levels from 0.7 to 1.83 eV above the valence-band top, in a gap of 1.83 eV.", "It was relaxed in r²SCAN in supercells of 64 and 216 sites, and from r²SCAN's structure in HSE06 and in PBEsol in 64, each at that method's own lattice constants. Since one k-point can distort a defect in the small supercell, r²SCAN relaxed it there with 4 symmetric ones, and the force that one alone then leaves was taken out of the other two methods' relaxations. Its distances and stretching constants are given for the large supercell in r²SCAN, and for the small one in the other two.", "In each of those, force constants were calculated for the guest and its first neighbours, and for any far-moved or spin-bearing atoms and their neighbours, by moves of ±0.02 Å, with symmetry used for equivalent atoms. HSE06 and PBEsol take the change from the small supercell to the large one from r²SCAN. Further out, to about 9 Å, the change in the force constants comes from the defect's strain and the pure crystal's third-order constants.", "Each phonon's rate of scattering is the T-matrix's, which holds to all orders for one defect in an endless crystal (after Mingo and others, 2010). It's averaged over the defect's orientations, multiplied by the concentration, and added to the phonon's other rates. A rate that is given for a frequency is a weighted mean over the phonons within about 12% of it, each scaled to it as the fourth power (or within about 20% and as the square, for the pure crystal's). So near a sharp resonance it can be far from the rate at that very frequency. Mass and bonds interfere, so their separate parts don't add up to the whole. A resonance here is a frequency at which one scattering channel's phase shift rises through an odd multiple of π/2, where that channel scatters as strongly as it can. It may be sharp or very broad, and is counted only if the shift goes on by at least 0.1π before it falls back. The shifts are found with the crystal's spectrum smoothed over about 0.2% of its highest frequency, so a resonance that needs a sharper feature of that spectrum, such as a flat band's edge, isn't counted. In 200 tests on coarser grids of frequencies and wavevectors, 96% gave the same result within 3%. In the others the lowest resonance moved by up to 60%, or was found on only one grid.", "The pure crystal was relaxed in each method, at 0 K and with no thermal expansion. HSE06's was relaxed in r²SCAN with the hybrid's change in the forces and stress added, as found in a supercell of 64 atoms.", "Its harmonic force constants come from moving each atom by ±0.02 Å, in r²SCAN in a supercell of 216 atoms. HSE06's and PBEsol's are those, plus the method's own difference from r²SCAN in 64 atoms. Each supercell has one k-point, away from Γ, and a cutoff of 420 eV. The dipoles' long-range part has VASP's Born charges in PBEsol, and the electronic permittivity in r²SCAN from our DFT code.", "Its third- and fourth-order constants were fitted to the forces in small, randomly shaken supercells, in r²SCAN and in PBEsol. HSE06 has no fit of its own. It takes r²SCAN's, with the third order multiplied by 1.04, the ratio of the two methods' cubic forces in one shaken supercell.", "The conductivity is the lattice's alone, with three-phonon, four-phonon and natural isotope scattering, and is a mean over directions unless one is named. Relaxation times were summed over a mesh of 29,791 wavevectors, except in the three lowest branches, which our own script summed over 6,000 distinct ones that crowd towards Γ. There the three- and four-phonon rates are interpolated, with the three-phonon ones near Γ calculated on meshes two and four times as fine. For longer waves than were calculated, both are taken to fall as the square of the frequency. What the full solution of the Boltzmann equation adds to the relaxation times' result was taken from a mesh of 9,261 wavevectors, and the tunnelling between branches was added."], "known_error": "This method missed our pass mark against measurements at 300 K. For 11 impurities that give few free carriers, r²SCAN's added thermal resistivity is typically off by a factor of 1.6, either way, where the mark was 1.5. The worst three are off by 2.5 to 3, and the conductivity itself typically by 22%. Of 21 pairs of their samples that differ clearly, 15 are in the right order. A twelfth impurity gave no result. No interstitial is in that check. The change in the force constants is cut off beyond the nearest atoms, in every method alike. Against r²SCAN's own forces for a frozen sound wave, on ten dopants, that put the bonds' part of the scattering off by about 10% in the middle of the acoustic band, and by a typical factor of 1.5 (2.7 at worst) at the lowest frequencies tested, either way. Against published calculations of 12 defects, r²SCAN's added resistivity is within 40% for nine. For three shallow dopants it's about two to four times smaller than theirs, which we haven't explained."}, "results": {"r²SCAN": {"mean_conductivity_at_300_K_W_per_m_K": {"pure": 1450, "1e17 per cm³": 1370, "1e18 per cm³": 940, "1e19 per cm³": 281, "1e20 per cm³": 65.1, "1e21 per cm³": 16.3}, "defects_per_cm3_that_lower_it_by": {"a tenth": 1.9e+17, "half": 1.9e+18}, "with_1e20_defects_per_cm3": {"fall_at_300_K_percent": 95, "added_thermal_resistivity_at_300_K_m_K_per_kW": 15, "conductivity_at_300_K_with_part_of_the_scattering_W_per_m_K": {"the change of the bonds alone, as if the guest had no mass": 79.3}, "other_conductivities_W_per_m_K": {"at 200 K": {"pure": 2620, "with_defects": 82.9}, "at 400 K": {"pure": 882, "with_defects": 56.1}, "at 600 K": {"pure": 435, "with_defects": 46.5}, "with boundaries that limit free paths to 20 nm, at 300 K": {"pure": 24.7, "with_defects": 13.0}, "with boundaries that limit free paths to 100 nm, at 300 K": {"pure": 111, "with_defects": 23.8}, "with boundaries that limit free paths to 1000 nm, at 300 K": {"pure": 617, "with_defects": 34.8}}, "below_which_half_of_the_heat_is_carried_by_relaxation_times_at_300_K": {"frequency_THz": {"pure": 5.7}, "free_path_nm": {"pure": 870}}, "mean_scattering_rates_of_phonons_at_300_K_per_ns": {"1.5 THz": {"by_the_defects": 4.5, "by_their_bonds_alone": 2.6, "in_the_pure_crystal": 3.8}, "2 THz": {"by_the_defects": 24, "by_their_bonds_alone": 13, "in_the_pure_crystal": 7.9}, "3 THz": {"by_the_defects": 460, "by_their_bonds_alone": 450, "in_the_pure_crystal": 8.1}, "4 THz": {"by_the_defects": 160, "by_their_bonds_alone": 90, "in_the_pure_crystal": 4.7}, "6 THz": {"by_the_defects": 140, "by_their_bonds_alone": 140, "in_the_pure_crystal": 3.8}, "8 THz": {"by_the_defects": 150, "by_their_bonds_alone": 150, "in_the_pure_crystal": 9.2}}}, "lowest_resonance": {"frequency_THz": 2.8}, "the_guest's_neighbours": [{"to": "1 B", "distance_Å": 2.14, "stretching_constant_eV_per_Å2": 7.5}, {"to": "3 B", "distance_Å": 2.16, "stretching_constant_eV_per_Å2": 7.5}, {"to": "6 As", "distance_Å": 2.57, "stretching_constant_eV_per_Å2": 9.1}], "principal_stiffnesses_against_moving_that_atom_alone_eV_per_Å2": {"W": [29.0, 29.0, 29.0]}}, "HSE06": {"mean_conductivity_at_300_K_W_per_m_K": {"pure": 1620, "1e17 per cm³": 1520, "1e18 per cm³": 1020, "1e19 per cm³": 294, "1e20 per cm³": 67.6, "1e21 per cm³": 17.3}, "defects_per_cm3_that_lower_it_by": {"a tenth": 1.7e+17, "half": 1.8e+18}, "with_1e20_defects_per_cm3": {"fall_at_300_K_percent": 96, "added_thermal_resistivity_at_300_K_m_K_per_kW": 14, "conductivity_at_300_K_with_part_of_the_scattering_W_per_m_K": {"the change of the bonds alone, as if the guest had no mass": 83.4}, "other_conductivities_W_per_m_K": {"at 200 K": {"pure": 2810, "with_defects": 87.5}, "at 400 K": {"pure": 1010, "with_defects": 58.0}, "at 600 K": {"pure": 505, "with_defects": 48.1}, "with boundaries that limit free paths to 20 nm, at 300 K": {"pure": 25.3, "with_defects": 13.2}, "with boundaries that limit free paths to 100 nm, at 300 K": {"pure": 114, "with_defects": 24.2}, "with boundaries that limit free paths to 1000 nm, at 300 K": {"pure": 657, "with_defects": 35.7}}, "below_which_half_of_the_heat_is_carried_by_relaxation_times_at_300_K": {"frequency_THz": {"pure": 5.8}, "free_path_nm": {"pure": 960}}, "mean_scattering_rates_of_phonons_at_300_K_per_ns": {"1.5 THz": {"by_the_defects": 4.1, "by_their_bonds_alone": 2.3, "in_the_pure_crystal": 3.2}, "2 THz": {"by_the_defects": 21, "by_their_bonds_alone": 11, "in_the_pure_crystal": 6.8}, "3 THz": {"by_the_defects": 420, "by_their_bonds_alone": 410, "in_the_pure_crystal": 7.6}, "4 THz": {"by_the_defects": 160, "by_their_bonds_alone": 92, "in_the_pure_crystal": 4.7}, "6 THz": {"by_the_defects": 140, "by_their_bonds_alone": 130, "in_the_pure_crystal": 3.5}, "8 THz": {"by_the_defects": 160, "by_their_bonds_alone": 160, "in_the_pure_crystal": 8.4}}}, "lowest_resonance": {"frequency_THz": 2.8}, "the_guest's_neighbours": [{"to": "4 B", "distance_Å": 2.14, "stretching_constant_eV_per_Å2": 7.7}, {"to": "6 As", "distance_Å": 2.55, "stretching_constant_eV_per_Å2": 9.8}], "principal_stiffnesses_against_moving_that_atom_alone_eV_per_Å2": {"W": [30.3, 30.3, 30.3]}}, "PBEsol": {"mean_conductivity_at_300_K_W_per_m_K": {"pure": 1250, "1e17 per cm³": 1190, "1e18 per cm³": 854, "1e19 per cm³": 277, "1e20 per cm³": 68.4, "1e21 per cm³": 18.0}, "defects_per_cm3_that_lower_it_by": {"a tenth": 2.3e+17, "half": 2.3e+18}, "with_1e20_defects_per_cm3": {"fall_at_300_K_percent": 95, "added_thermal_resistivity_at_300_K_m_K_per_kW": 14, "conductivity_at_300_K_with_part_of_the_scattering_W_per_m_K": {"the change of the bonds alone, as if the guest had no mass": 84.1}, "other_conductivities_W_per_m_K": {"at 200 K": {"pure": 2250, "with_defects": 89.7}, "at 400 K": {"pure": 770, "with_defects": 58.0}, "at 600 K": {"pure": 382, "with_defects": 47.2}, "with boundaries that limit free paths to 20 nm, at 300 K": {"pure": 24.3, "with_defects": 12.8}, "with boundaries that limit free paths to 100 nm, at 300 K": {"pure": 108, "with_defects": 23.6}, "with boundaries that limit free paths to 1000 nm, at 300 K": {"pure": 569, "with_defects": 35.6}}, "below_which_half_of_the_heat_is_carried_by_relaxation_times_at_300_K": {"frequency_THz": {"pure": 5.4}, "free_path_nm": {"pure": 840}}, "mean_scattering_rates_of_phonons_at_300_K_per_ns": {"1.5 THz": {"by_the_defects": 3.7, "by_their_bonds_alone": 1.8, "in_the_pure_crystal": 3.5}, "2 THz": {"by_the_defects": 17, "by_their_bonds_alone": 8.4, "in_the_pure_crystal": 7.3}, "3 THz": {"by_the_defects": 400, "by_their_bonds_alone": 330, "in_the_pure_crystal": 6.9}, "4 THz": {"by_the_defects": 160, "by_their_bonds_alone": 110, "in_the_pure_crystal": 4.9}, "6 THz": {"by_the_defects": 160, "by_their_bonds_alone": 150, "in_the_pure_crystal": 4.0}, "8 THz": {"by_the_defects": 120, "by_their_bonds_alone": 120, "in_the_pure_crystal": 11}}}, "lowest_resonance": {"frequency_THz": 2.9}, "the_guest's_neighbours": [{"to": "4 B", "distance_Å": 2.15, "stretching_constant_eV_per_Å2": 8.0}, {"to": "6 As", "distance_Å": 2.56, "stretching_constant_eV_per_Å2": 9.2}], "principal_stiffnesses_against_moving_that_atom_alone_eV_per_Å2": {"W": [29.2, 29.2, 29.2]}}}, "agreement": "At 300 K, 1e20 of these defects per cm³ lower the mean conductivity by 95% in r²SCAN, 96% in HSE06 and 95% in PBEsol. So the methods agree closely on the added resistivity, whose largest value is 1.06 times the smallest. The lowest resonance is at 2.8 THz in r²SCAN, 2.8 THz in HSE06 and 2.9 THz in PBEsol.", "structure": {"host": {"cell_in_Å": {"r²SCAN": {"a": 4.787}, "HSE06": {"a": 4.768}, "PBEsol": {"a": 4.778}}, "sites_in_r²SCAN": [["B", "4a", 0.0, 0.0, 0.0], ["As", "4c", 0.25, 0.25, 0.25]], "starting_structure": "a measured one from the Crystallography Open Database"}, "the_guest's_place_in_r²SCAN_as_fractions_of_the_cell": [0.249, 0.249, 0.751], "nearby_atoms_in_r²SCAN_in_Å_from_the_guest_with_x_along_a_and_y_in_the_plane_of_a_and_b": [["W", 0.0, 0.0, 0.0], ["B", -1.23, -1.23, 1.23], ["B", 1.25, 1.25, 1.24], ["B", -1.24, 1.25, -1.25], ["B", 1.25, -1.24, -1.25], ["As", 0.01, 0.01, 2.57], ["As", -2.57, 0.01, -0.01], ["As", 0.0, 2.57, 0.0], ["As", 0.01, -2.57, -0.01], ["As", 2.57, 0.0, 0.0], ["As", 0.0, 0.0, -2.57]]}, "notes": {"on all the methods": ["These values are for this defect alone, spread at random, with no clusters or precipitates. The higher concentrations may be far more than the crystal can dissolve.", "Spin–orbit coupling is left out.", "In r²SCAN, the added resistivity at 1e20 per cm³ changes by 8% without the finest mesh of wavevectors, by relaxation times.", "In the small supercell, one k-point leaves a force of up to 0.33 eV/Å in r²SCAN on the structure that was relaxed with several. So the defect feels its periodic images strongly there, and the other methods' differences from r²SCAN are less sure.", "The pure crystal's own force constants and scattering rates were calculated once beforehand, in 80 core-hours, which the runs below leave out."], "on PBEsol": ["Force constants that should be equal differ from their mean by up to 0.60 eV/Å², or 3.3% of a host atom's stiffness, so they are rough."]}, "run_times": ["r²SCAN relaxation in VASP, 3 runs (65 to 217 atoms): 127 to 587 s each on 32 vCPUs (AMD EPYC, Intel Xeon).", "r²SCAN relaxation in VASP (65 atoms): 47 s on 16 vCPUs (AMD EPYC).", "r²SCAN force constants in VASP, 2 runs (65 atoms): 450 to 981 s each on 16 vCPUs (AMD EPYC, Intel Xeon).", "the change in the force constants, and the supercell's stability, 8 runs: 1 to 2 s each on 4 vCPUs (AMD EPYC, Intel Xeon).", "r²SCAN force constants in VASP, 6 runs (217 atoms): 532 to 1,829 s each on 32 vCPUs (AMD EPYC, Intel Xeon).", "the T-matrix, and the Boltzmann equation in phono3py, 3 runs: 367 to 427 s each on 16 vCPUs (AMD EPYC).", "the scattering's phase shifts, for any resonances, 3 runs: 64 to 98 s each on 16 vCPUs (AMD EPYC, Intel Xeon).", "HSE06 relaxation in VASP (65 atoms): 279 s on 16 vCPUs (AMD EPYC).", "HSE06 force constants in VASP, 3 runs (65 atoms): 807 to 2,378 s each on 16 vCPUs (AMD EPYC, Intel Xeon).", "PBEsol relaxation in VASP (65 atoms): 46 s on 16 vCPUs (AMD EPYC).", "PBEsol force constants in VASP, 2 runs (65 atoms): 175 to 429 s each on 16 vCPUs (AMD EPYC, Intel Xeon)."]}